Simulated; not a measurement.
{"formula": "Fr4AmO5", "space_group": "C2", "property": "orbital make-up of the electronic states", "method": {"name": "r²SCAN, with Löwdin's projections of the states", "program": "our DFT code", "known_error": "In our tests on 61 crystals, our DFT code and VASP agreed within 0.05 eV on a centre and 1 point on a share nine times in ten, but another choice of orbitals often changes a share by 10 to 60% of itself, and typically moves a centre by 0.1 eV, or by 0.3 for an early metal's d and 0.7 for a metal's p."}, "notes": ["Our DFT code projects the states on free atoms' orbitals, made orthogonal by Löwdin's method, and our own script averages over energy, so counts and shares are approximate.", "A shell's centre is the mean energy of the middle 80% of its filled states, over all its element's atoms, and its marks are the means around their 10% and 90% points. Its count includes its share of the bonds, so a formally empty shell has one too.", "What a shell has below the lowest energy that is counted, as in the 2s bands of N, O and F, is left out, so its count can be short.", "Energies are from the valence-band top, and states are counted down to −12 eV. A shell may have gaps between its marks, so its centre is a mean and needn't be a level. Weight in a distant band can pull a mark far out, and the centre too.", "In reality the 5f states of Am are much changed by spin–orbit coupling and by correlation, which are left out, so their figures are only a rough guide.", "The shares of the highest filled and the lowest empty state are means over any states that are degenerate with them. Those within 0.3 eV can differ, since a flatter band nearby can outweigh that state.", "The rest of the states lies in shells that aren't named, such as most elements' outer s, or in no orbital, as between the atoms. Most metals' empty p shells aren't projected on, so their neighbours' counts and shares take in part of that weight.", "The d shell of Am is wide enough to take in part of the neighbours' states, so its weight in the filled states can be too high.", "The remaining notes are on the crystal's structure and ground state.", "Nearly all the compounds of Am and Fr from which the hull is built are copies of like elements' compounds, so a missing competing phase is likelier than usual.", "A partly filled 5f shell has several states in r²SCAN, and a calculation can end in one that is up to 0.1 eV per atom above the lowest, with another gap and another ranking of the magnetic orders. An order of the 5f electrons can distort a crystal far more here than it really does: in our tests it strained a cubic one by 3.5%. In our tests against measurement, r²SCAN bound trivalent americium too weakly, by about 0.8 eV for each Am atom, and tetravalent by 0.4. So it can make americium divalent where it really isn't.", "The ground state's moments on americium are the spins alone, without the orbital moments that spin–orbit coupling brings. In trivalent americium, the usual kind, the orbital moment cancels the spin, so americium may really have no moment.", "r²SCAN puts the filled 5f levels of americium too high and the empty ones too low, so the real gap may be much wider than r²SCAN's, as it was by 1.5 to 2 eV in our tests of three dioxides.", "r²SCAN can choose the wrong magnetic order, or give one to a crystal that really has none."], "caution": "The crystal's structure or ground state is in some doubt; see the notes after the results.", "values": {"filled_shells": {"Am 6d": {"electrons_per_atom": 1.7, "centre_eV": -3.12, "lower_mark_eV": -6.6, "upper_mark_eV": -1.9}, "Am 5f": {"electrons_per_atom": 5.8, "centre_eV": -1.89, "lower_mark_eV": -3.1, "upper_mark_eV": -0.3}, "O 2p": {"electrons_per_atom": 4.8, "centre_eV": -2.12, "lower_mark_eV": -3.6, "upper_mark_eV": -0.8}}, "shares_within_0.3_eV_of_the_valence_band_top_percent": {"O 2p": 49, "Am 5f": 45, "Am 6d": 1, "the rest": 5}, "shares_within_0.3_eV_of_the_conduction_band_bottom_percent": {"Am 5f": 64, "O 2p": 32, "the rest": 4}, "shares_of_the_highest_filled_state_percent": {"O 2p": 53, "Am 5f": 42, "Am 6d": 1, "the rest": 4}, "shares_of_the_lowest_empty_state_percent": {"Am 5f": 66, "O 2p": 29, "the rest": 5}}, "structure": {"cell": {"a": 12.85, "b": 6.18, "c": 9.096, "beta": 134.14}, "sites": [["Fr", "4c", 0.0958, 0, 0.7994], ["Fr", "4c", 0.2027, 0.5139, 0.6041], ["Am", "2a", 0, 0.482, 0], ["O", "2a", 0, 0.1458, 0], ["O", "4c", 0.0723, 0.4876, 0.8685], ["O", "4c", 0.2057, 0.5393, 0.2778]], "relaxed_in": "r²SCAN", "starting_structure": "a guess, made by putting other elements into another crystal's structure, with its cell estimated from like compounds, by learned potentials and a fit to DFT's volumes"}, "ground_state": {"method": "r²SCAN", "program": "our DFT code", "energy_above_hull_meV_per_atom": 22, "magnetic_order": "antiferromagnetic", "kind_of_order_is_decided_in_this_method": false}, "notes_on_the_results": {"notes": ["The remaining notes are on the crystal's structure and ground state.", "The crystal's relaxation began in space group I4 with 10 atoms in the primitive cell, and didn't keep that symmetry.", "The crystal lies 22 meV per atom above another structure of this formula, one built by analogy with a form of K₄UO₅, in space group P-1.", "The magnetic order is undecided, since the lowest states are too close to rank with confidence."]}, "run_times": {"this_property": ["Our DFT code, r²SCAN single point with density of states (20 atoms, 75 k-points, 384-point k-mesh for the density of states, spin-polarised): 8.7 min on 16 vCPUs (Intel Xeon)."]}}